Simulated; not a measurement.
{"title": "Co-reactant's ligand exchange, on α-cristobalite SiO₂(101) with 4.9 single silanols per nm²: first GeBr₄ binds at O–H and loses Br as HBr; and in this step NH₃ replaces the grafted group's Br with NH₂, releasing HBr", "sort": "co-reactant's ligand exchange", "process": "Steps of this sort occur in a co-reactant's half-cycle of atomic layer deposition. These molecules and this surface are one of many combinations that were calculated for comparison, and need not be a working process.", "equation": "O–GeBr₃* + NH₃ → O–GeBr₂(NH₂)* + HBr", "notation": "A star marks what is bound to the surface. The atoms before a grafted atom count the surface's hydrogens that its ligands have taken, and it may be bonded to more.", "surface": "α-cristobalite SiO₂(101) with 4.9 single silanols per nm², carrying the product of O–H* + GeBr₄ → O–GeBr₃* + HBr. Its Ge atom is bonded to one O of the face's own", "molecules": ["GeBr₄, germanium tetrabromide", "NH₃, ammonia", "HBr, hydrogen bromide"], "series": [{"series": "on α-cristobalite SiO₂(101) with 4.9 single silanols per nm²: first MBr₄ binds at O–H and loses Br as HBr; and in this step NH₃ replaces the grafted group's Br with NH₂, releasing HBr", "what_changes": "the central atom M", "here": "Ge"}, {"series": "on α-cristobalite SiO₂(101) with 4.9 single silanols per nm²: first GeL₄ binds at O–H and loses L as HL; and in this step NH₃ replaces the grafted group's L with NH₂, releasing HL", "what_changes": "the ligand L", "here": "Br"}, {"series": "on α-cristobalite SiO₂(101) with 4.9 single silanols per nm²: first GeBr₄ binds at O–H and loses Br as HBr; and in this step HY replaces the grafted group's Br with Y, releasing HBr", "what_changes": "the molecule HY", "here": "NH₃"}], "method": {"slab": "The slab was cut from the bulk crystal, with two sheets of tetrahedra. Its lowest layers are held at the bulk's places, and their cut bonds are capped with H. Its top was annealed with the learned potential PET-MAD-S 1.6, and r²SCAN+rVV10 then chose among several forms. The cell has r²SCAN+rVV10's own lattice constants. For this record DFT relaxed all but the 40 held atoms of the slab's 115 (GeSi₃₂H₁₅O₆₄Br₃), in a periodic cell of 12.86 by 12.86 Å at 99° (1.63 nm²) that is 25 Å high. Any DFT that went into making the slab beforehand, as for its lattice constants, was done in our DFT code, another plane-wave PAW code.", "dft": "Plane-wave PAW DFT in VASP 6.6.1, with a cutoff of 500 eV, the Γ point alone, Gaussian smearing of 0.01 eV and a dipole correction. Each gas is one molecule in a box, at the same cutoff. The PAW datasets are VASP's Br_GW, Ge_d, H_GW, N_GW_new, O_GW_new and Si, whose projectors are applied in real space on slabs. Structures were converged on r²SCAN+rVV10's own forces, to 0.03 eV/Å unless a doubt says otherwise, by our optimiser, in which a learned potential only chooses the next point. Each energy is then a single point from a fresh start, with its total moment held at a whole number. Where a closed shell on a slab had orbitals that polarise easily, or a narrow gap, a start with opposed moments was tried too, and a triplet if that won, if the gap was narrow or, in r²SCAN+rVV10, if one atom had filled and empty levels close together. A molecule with a small gap was tried at other total moments. Other methods began from r²SCAN+rVV10's moments, and on a slab kept an open shell's total. The lowest state is given, and that search can miss a lower one. The values in HSE06-D3(BJ), rev-vdW-DF2 and RPBE are such single points on r²SCAN+rVV10's structures, and not those methods' own minima or saddles. RPBE has no dispersion term, so can put a state that dispersion binds, as it does a large adsorbed molecule, far too high. Short launches in RPBE start each run, seed its spins, and print the charges of r²SCAN+rVV10's orbitals, which they then hold still. Their energies and forces, of which VASP can warn, aren't used.", "search": "Paths were searched with the potential PET-MAD (PET-MAD-S 1.6, learned from r²SCAN without spin), with D3(BJ) added. From 8 choices of reacting atoms it relaxed 224 poses with the bonds half made, tried to climb from 38 of them to saddles, and drove the bonds from 20 other starts, and found 33 paths, repeats included. The choices were of these sorts: at the grafted Ge, with the molecule's hydrogen going straight to the Br; at the grafted Ge, with the molecule's proton passed on by an OH bonded to one Si. A second learned potential made 179 further searches for saddles and relaxed 200 poses of the adsorbed gas. The path that is given began as the second potential's proposal. 9 of the lowest paths were then tried in DFT. The record gives one that runs downhill from the gas if there is one, and otherwise the lowest, preferring those without side reactions. Each saddle has a negative curvature in DFT, and was followed down on both sides. A lower path, or another reaction altogether, may exist. Any barrier between the gas and the path's start wasn't searched for in DFT.", "clusters": "A value “on a cluster” is the slab's in HSE06-D3(BJ), plus the named method's less HSE06-D3(BJ)'s on H8Br3GeNO2Si, which is cut from each structure around the reacting atoms, with H on its 4 cut bonds. A gas is its own cluster. Those runs are PySCF's, all-electron and scalar-relativistic (X2C), with density fitting and no counterpoise correction. The functionals are in x2c-TZVPPall with added diffuse functions, and the VV10 and rVV10 terms are evaluated on densities that were converged without them. CCSD(T) is on restricted Hartree–Fock orbitals in x2c-TZVPPall, with a frozen core, and without the empty natural orbitals that MP2 and HSE06 hardly fill. MP2 adds those orbitals and the step to x2c-QZVPPall with diffuse functions, without extrapolating. Whatever the cluster leaves out, such as most of a molecule's binding by dispersion, stays the hybrid's. As a test of the cut, the change from r²SCAN+rVV10 to HSE06-D3(BJ) in the barrier differs by 0.03 eV between cluster and slab, or 3% of that value. In six other cases, ωB97M-V's values on a cluster lay a mean 0.07 eV (6%) from its values on the whole slab in our DFT code, mostly binding more, and 0.19 eV (25%) for one adsorption.", "zero_point_terms": "They are harmonic, from the vibrations of 12 atoms at and around the reacting bonds, with all the others held. Each is for r²SCAN+rVV10's own states, and needn't suit a method whose value is between others. DFT's are from central differences of 0.03 Å, which soften the turning of an X–H, so that a free H₂'s or HF's reads up to about 200i cm⁻¹. "}, "known_errors": ["This sort of step missed our check against measurements. Against 4 measured apparent activation energies, of silanes with silica's OH and of water with Al–CH₃, with zero-point terms added, r²SCAN+rVV10 was off by 0.27 eV on average (31% of their mean size), and too low in 2. On the same structures the error was 0.26 eV (30%) in HSE06-D3(BJ), 0.28 eV (33%) in rev-vdW-DF2, 0.48 eV (56%) in RPBE. Of 5 differences over 0.3 eV between those cases, r²SCAN+rVV10 had the right sign in 3, and was off by 0.45 eV (55%) on average. One reference was measured in supercritical CO₂, and one is our slope through two measured rates. No barrier of a metal precursor, or on a nitride, was checked. As a rough test of energies, one molecule's ligand exchanges in r²SCAN+rVV10 released this share of a whole cycle's measured heat, which includes the film's condensation: 72% for Al₂O₃. These checks, and any counts of repeated searches, are from calculations in our DFT code, another code. On our DFT code's structures for 81 cases, VASP's barriers and energies differed from that code's by a mean 0.016 eV in r²SCAN+rVV10 (1.4% of their mean size), by 0.009 eV or less in HSE06-D3(BJ) and RPBE (under 1%), and by 0.031 eV in rev-vdW-DF2 (3%). In the 38 quickest of 64 cases that were repeated whole, r²SCAN+rVV10's values differed by a median 0.013 eV (1%). But three of those searches ended with another path or site, and had values up to fourfold, or 1.5 eV, apart.", "In 97 random steps of this kind, searched with one potential, a second search with twice the tries found a path more than 0.1 eV lower, or one with no barrier, in 16, where barriers averaged 0.9 eV. Three slower ones hadn't ended, and neither search can find a mechanism that wasn't among its routes.", "In our DFT code, a finer k-mesh moved barriers and reaction energies by under 0.01 eV on average (under 1%), and by 0.17 eV at most.", "Energies are electronic ones, extrapolated to no smearing, with no zero-point, thermal or entropy terms and no spin–orbit coupling. They hold for this slab and coverage, and the slab's size wasn't varied for this case."], "reacting_bonds": {"site_and_mechanism": "at the grafted Ge, with the molecule's proton passed on by an OH bonded to one Si", "bonds_to_form": ["Ge112–N116", "H117–O106", "H109–Br113"], "bonds_to_break": ["N116–H117", "O106–H109", "Ge112–Br113"]}, "outcome": "Two saddles were found on the path. The path's largest rise is from the adsorbed complex to the products apart.", "values": [{"quantity": "barrier", "definition": "The energy of saddle 2 less that of the adsorbed complex. It's the path's largest rise from a minimum to a later saddle. The path itself starts 0.12 eV above the latter, and no barrier between those two was calculated.", "eV": {"r²SCAN+rVV10": 0.81, "CCSD(T) on a cluster": 0.86, "HSE06-D3(BJ)": 0.78, "rev-vdW-DF2": 0.83, "RPBE": 0.79, "ωB97M-V on a cluster": 0.9}, "agreement": "The slab's 3 methods with dispersion span 0.05 eV, or 6% of r²SCAN+rVV10's value.", "zero_point_term_to_add_eV": {"r²SCAN+rVV10": -0.2}}, {"quantity": "saddle's energy from the gas", "definition": "The energy of saddle 2 less that of the reactants apart. It's negative where the saddle lies below the gas's level.", "eV": {"r²SCAN+rVV10": -0.02, "CCSD(T) on a cluster": 0.2, "HSE06-D3(BJ)": 0.0, "rev-vdW-DF2": 0.07, "RPBE": 0.54, "ωB97M-V on a cluster": 0.16}, "agreement": "The slab's 3 methods with dispersion lie on both sides of zero, and span 0.09 eV.", "zero_point_term_to_add_eV": {"r²SCAN+rVV10": -0.06}}, {"quantity": "reverse barrier, out of an earlier well", "definition": "The energy of saddle 1 less that of intermediate 1. It's the largest such rise on the way back from the path's end. In CCSD(T) on a cluster and ωB97M-V on a cluster, another of the path's saddles or minima gives a larger value, which is the one given. Intermediate 1 comes before the step's own change is complete, and from the path's end back to it the largest rise is only 0.08 eV in r²SCAN+rVV10.", "eV": {"r²SCAN+rVV10": 0.13, "CCSD(T) on a cluster": 0.26, "HSE06-D3(BJ)": 0.15, "rev-vdW-DF2": 0.13, "RPBE": 0.24, "ωB97M-V on a cluster": 0.21}, "agreement": "The slab's 3 methods with dispersion span 0.02 eV, or 15% of r²SCAN+rVV10's value.", "zero_point_term_to_add_eV": {"r²SCAN+rVV10": 0.03}}, {"quantity": "largest rise", "definition": "Each method's own largest rise from one state to a later one, between the reactants and the products, among the states that it calculated. In r²SCAN+rVV10 it's from the adsorbed complex to the products apart.", "eV": {"r²SCAN+rVV10": 1.26, "CCSD(T) on a cluster": 1.05, "HSE06-D3(BJ)": 1.21, "rev-vdW-DF2": 1.23, "RPBE": 0.79, "ωB97M-V on a cluster": 1.15}, "agreement": "The slab's 3 methods with dispersion span 0.05 eV, or 4% of r²SCAN+rVV10's value.", "zero_point_term_to_add_eV": {"r²SCAN+rVV10": -0.2}}, {"quantity": "adsorption energy", "definition": "The energy of the adsorbed complex less that of the reactants apart. It's negative where the gas binds, before it reacts. Only places near the reacting sites were searched.", "eV": {"r²SCAN+rVV10": -0.83, "CCSD(T) on a cluster": -0.67, "HSE06-D3(BJ)": -0.77, "rev-vdW-DF2": -0.76, "RPBE": -0.25, "ωB97M-V on a cluster": -0.74}, "agreement": "The slab's 3 methods with dispersion agree on the sign, and span 0.07 eV, or 8% of r²SCAN+rVV10's value. RPBE, without dispersion, has the same sign as r²SCAN+rVV10.", "zero_point_term_to_add_eV": {"r²SCAN+rVV10": 0.14}}, {"quantity": "reaction energy", "definition": "The energy of the products apart less that of the reactants apart. It's negative where the step releases energy. The surface after was relaxed from this path's end, and may not be in its lowest form.", "eV": {"r²SCAN+rVV10": 0.43, "CCSD(T) on a cluster": 0.38, "HSE06-D3(BJ)": 0.44, "rev-vdW-DF2": 0.47, "RPBE": 0.44, "ωB97M-V on a cluster": 0.41}, "agreement": "The slab's 3 methods with dispersion agree on the sign, and span 0.04 eV, or 9% of r²SCAN+rVV10's value. RPBE, without dispersion, has the same sign as r²SCAN+rVV10.", "zero_point_term_to_add_eV": {"r²SCAN+rVV10": -0.06}}, {"quantity": "reaction energy to the lowest product found", "definition": "The same equation's energy, to the lowest product of a separate search over sites and conformers, which a learned potential proposed and DFT relaxed. No path to that product was calculated. This case's series take this value. Its route or site, before it relaxed: at the grafted Ge, with the molecule's proton passed on by an OH bonded to one Si. In it O106 is bonded to H117 and Si82; Ge112 is bonded to O98, N116, Br115 and Br114; N116 is bonded to H118, H119 and Ge112; H117 is bonded to O106.", "eV": {"r²SCAN+rVV10": 0.29, "HSE06-D3(BJ)": 0.34, "rev-vdW-DF2": 0.31, "RPBE": 0.34}, "agreement": "The slab's 3 methods with dispersion agree on the sign, and span 0.05 eV, or 17% of r²SCAN+rVV10's value. RPBE, without dispersion, has the same sign as r²SCAN+rVV10."}, {"quantity": "reaction energy before anything leaves", "definition": "The energy of the path's end less that of the reactants apart.", "eV": {"r²SCAN+rVV10": -0.1, "CCSD(T) on a cluster": -0.06, "HSE06-D3(BJ)": -0.11, "rev-vdW-DF2": -0.03, "RPBE": 0.37, "ωB97M-V on a cluster": -0.05}, "agreement": "The slab's 3 methods with dispersion agree on the sign, and span 0.08 eV. RPBE, without dispersion, has the opposite sign to r²SCAN+rVV10.", "zero_point_term_to_add_eV": {"r²SCAN+rVV10": -0.01}}, {"quantity": "desorption energy of what leaves", "definition": "The energy of the products apart less that of the path's end. It includes the surface's relaxation afterwards, and no barrier to it was searched for.", "eV": {"r²SCAN+rVV10": 0.53, "CCSD(T) on a cluster": 0.45, "HSE06-D3(BJ)": 0.55, "rev-vdW-DF2": 0.5, "RPBE": 0.07, "ωB97M-V on a cluster": 0.45}, "agreement": "The slab's 3 methods with dispersion agree on the sign, and span 0.05 eV, or 9% of r²SCAN+rVV10's value. RPBE, without dispersion, has the same sign as r²SCAN+rVV10.", "zero_point_term_to_add_eV": {"r²SCAN+rVV10": -0.05}}], "rate_constants": {"about": "log₁₀ of rates in s⁻¹ over one saddle at one site, by harmonic transition-state theory. Each takes its method's energies, and r²SCAN+rVV10's quantum vibrations of the atoms that the zero-point terms cover, with those under 50 cm⁻¹ raised to that. The spread is that of the methods with dispersion. It isn't the whole error, since tunnelling, other paths, anharmonic motion and the other atoms' entropy are left out. None is given where a barrier is too low for the theory, or from a molecule that the method binds by under 3kT. They haven't been checked against measurements, and aren't rates of growth or etching.", "tables": [{"of": "From the gas over saddle 2. It's for a free site and an ideal gas at 1 Torr, and holds while adsorbed molecules mostly desorb again. None is given where they would mostly fill the site. The products lie above this saddle, so the whole step can be far slower.", "rates": [{"celsius": 100, "log10_per_second": {"r²SCAN+rVV10": 3.0, "CCSD(T) on a cluster": 0.0, "HSE06-D3(BJ)": 2.7, "rev-vdW-DF2": 1.8, "RPBE": -4.5, "ωB97M-V on a cluster": 0.5}, "spread_in_decades": 3.0}, {"celsius": 200, "log10_per_second": {"r²SCAN+rVV10": 2.6, "CCSD(T) on a cluster": 0.3, "HSE06-D3(BJ)": 2.3, "rev-vdW-DF2": 1.7, "RPBE": -3.3, "ωB97M-V on a cluster": 0.6}, "spread_in_decades": 2.3}, {"celsius": 300, "log10_per_second": {"r²SCAN+rVV10": 2.4, "CCSD(T) on a cluster": 0.4, "HSE06-D3(BJ)": 2.1, "rev-vdW-DF2": 1.6, "RPBE": -2.5, "ωB97M-V on a cluster": 0.7}, "spread_in_decades": 2.0}, {"celsius": 400, "log10_per_second": {"r²SCAN+rVV10": 2.2, "CCSD(T) on a cluster": 0.6, "HSE06-D3(BJ)": 2.0, "rev-vdW-DF2": 1.6, "RPBE": -2.0, "ωB97M-V on a cluster": 0.8}, "spread_in_decades": 1.6}]}, {"of": "From the adsorbed complex over saddle 2. The molecule can desorb instead, so this doesn't rank gases by how readily they react. The products lie above this saddle, so the whole step can be far slower.", "rates": [{"celsius": 100, "log10_per_second": {"r²SCAN+rVV10": 4.3, "CCSD(T) on a cluster": 3.6, "HSE06-D3(BJ)": 4.8, "rev-vdW-DF2": 4.1, "RPBE": 4.6, "ωB97M-V on a cluster": 3.0}, "spread_in_decades": 1.8}, {"celsius": 200, "log10_per_second": {"r²SCAN+rVV10": 6.0, "CCSD(T) on a cluster": 5.4, "HSE06-D3(BJ)": 6.4, "rev-vdW-DF2": 5.8, "RPBE": null, "ωB97M-V on a cluster": 5.0}, "spread_in_decades": 1.4}, {"celsius": 300, "log10_per_second": {"r²SCAN+rVV10": 7.1, "CCSD(T) on a cluster": 6.6, "HSE06-D3(BJ)": 7.4, "rev-vdW-DF2": 7.0, "RPBE": null, "ωB97M-V on a cluster": 6.3}, "spread_in_decades": 1.1}, {"celsius": 400, "log10_per_second": {"r²SCAN+rVV10": 7.9, "CCSD(T) on a cluster": 7.5, "HSE06-D3(BJ)": 8.1, "rev-vdW-DF2": 7.8, "RPBE": null, "ωB97M-V on a cluster": 7.2}, "spread_in_decades": 0.9}]}, {"of": "Backwards from intermediate 1 over saddle 1. In CCSD(T) on a cluster and ωB97M-V on a cluster another saddle or minimum gives a larger rise, so there the step is probably slower.", "rates": [{"celsius": 100, "log10_per_second": {"r²SCAN+rVV10": 10.2, "CCSD(T) on a cluster": 9.8, "HSE06-D3(BJ)": 9.9, "rev-vdW-DF2": 10.2, "RPBE": 8.6, "ωB97M-V on a cluster": 10.6}, "spread_in_decades": 0.8}, {"celsius": 200, "log10_per_second": {"r²SCAN+rVV10": 10.6, "CCSD(T) on a cluster": 10.4, "HSE06-D3(BJ)": 10.4, "rev-vdW-DF2": 10.7, "RPBE": 9.4, "ωB97M-V on a cluster": 11.0}, "spread_in_decades": 0.6}, {"celsius": 300, "log10_per_second": {"r²SCAN+rVV10": 10.9, "CCSD(T) on a cluster": 10.7, "HSE06-D3(BJ)": 10.8, "rev-vdW-DF2": 11.0, "RPBE": 9.9, "ωB97M-V on a cluster": 11.2}, "spread_in_decades": 0.5}, {"celsius": 400, "log10_per_second": {"r²SCAN+rVV10": 11.2, "CCSD(T) on a cluster": 11.0, "HSE06-D3(BJ)": 11.0, "rev-vdW-DF2": 11.2, "RPBE": 10.3, "ωB97M-V on a cluster": 11.4}, "spread_in_decades": 0.4}]}]}, "notes": ["HSE06-D3(BJ)'s exact exchange is on VASP's coarser grid (PRECFOCK = Fast). "], "states": {"about": "All of these are r²SCAN+rVV10's, unless a key names another method. An atom's number is its place in the cell, and a bonded neighbour is any atom within about 1.3 times the sum of the covalent radii, which at a saddle can be a mere contact. Energies count from the surface before the step, with any arriving gas far away. An imaginary wavenumber is from DFT's curvature along a direction that the optimiser's model gave, so its size is roughly a lower limit. Stiff vibrations are the harmonic ones above 1300 cm⁻¹, of the atoms around the reacting bonds alone. A slab's gap and edges are those of the whole thin slab at its k-points, surface states and underside included, so they aren't the material's own. Where a molecule has no bound empty level, its LUMO is a state of its box. The dipole is the whole cell's, and is positive where its positive end is on top. Bader's charges are from VASP's smooth valence density, in basins that critic2 found, and in tests lay up to 0.23 e from those of our DFT code (about 6% of Si's, and 10% of H's). ", "in_order": [{"state": "the surface before the step", "is": "a minimum", "lengths_Å": {"H109–Br113": 2.68, "O106–H109": 0.96, "Ge112–Br113": 2.28}, "stiff_vibrations_per_cm": [3755], "bonded_neighbours_Å": {"O106": "H109 0.96, Si82 1.63", "H109": "O106 0.96", "Ge112": "O98 1.75, Br114 2.27, Br115 2.27, Br113 2.28", "Br113": "Ge112 2.28"}, "bader_charges_e": {"O106": -1.46, "H109": 0.65, "Ge112": 1.78, "Br113": -0.39}, "gap_eV": {"r²SCAN+rVV10": 4.4, "HSE06-D3(BJ)": 5.32}, "band_edges_from_the_vacuum_eV": {"r²SCAN+rVV10": {"highest_filled": -7.92, "lowest_empty": -3.52}, "HSE06-D3(BJ)": {"highest_filled": -8.48, "lowest_empty": -3.16}}, "dipole_e_Å": -0.03}, {"state": "the arriving gas", "is": "a molecule of NH₃", "lengths_Å": {"N116–H117": 1.01}, "stiff_vibrations_per_cm": [1663, 1665, 3449, 3570, 3574], "bonded_neighbours_Å": {"N116": "H118 1.01, H117 1.01, H119 1.01", "H117": "N116 1.01"}, "bader_charges_e": {"N116": -1.23, "H117": 0.41}, "homo_lumo_gap_eV": {"r²SCAN+rVV10": 6.21, "HSE06-D3(BJ)": 6.75}}, {"state": "the adsorbed complex", "is": "a minimum off the path, the lowest that was found with the gas whole, which may lie at another site", "energy_eV": -0.83, "lengths_Å": {"N116–H117": 1.02, "N116–Ge112": 2.15, "H119–Ge112": 2.64}, "stiff_vibrations_per_cm": [1301, 1625, 1638, 3348, 3440, 3510, 3591], "bonded_neighbours_Å": {"Ge112": "O98 1.76, N116 2.15, Br115 2.32, Br114 2.32, Br113 2.46", "N116": "H119 1.02, H118 1.02, H117 1.02, Ge112 2.15", "H117": "N116 1.02", "H119": "N116 1.02"}, "bader_charges_e": {"Ge112": 1.85, "N116": -1.28, "H117": 0.48, "H119": 0.48, "sum over the atoms from the gas": 0.16}, "gap_eV": {"r²SCAN+rVV10": 3.71, "HSE06-D3(BJ)": 4.6}, "dipole_e_Å": -0.16}, {"state": "the path's start", "is": "a minimum", "energy_eV": -0.71, "lengths_Å": {"Ge112–N116": 2.07, "H117–O106": 1.88, "H109–Br113": 3.03, "N116–H117": 1.03, "O106–H109": 0.96, "Ge112–Br113": 2.37}}, {"state": "saddle 1", "is": "a saddle", "energy_eV": -0.24, "lengths_Å": {"Ge112–N116": 1.94, "H117–O106": 1.73, "H109–Br113": 2.17, "N116–H117": 1.05, "O106–H109": 1.0, "Ge112–Br113": 3.29}, "angles_deg": {"H117–N116–Ge112": 109, "Br113–Ge112–N116": 67, "N116–H117–O106": 158, "H109–O106–H117": 88, "O106–H109–Br113": 155, "Ge112–Br113–H109": 83}, "stiff_vibrations_per_cm": [1378, 1548, 1640, 2894, 3149, 3369, 3469], "bonded_neighbours_Å": {"O106": "H109 1.00, Si82 1.63", "H109": "O106 1.00", "Ge112": "O98 1.73, N116 1.94, Br114 2.26, Br115 2.29", "Br113": "none", "N116": "H119 1.02, H118 1.02, H117 1.05, Ge112 1.94", "H117": "N116 1.05"}, "bader_charges_e": {"O106": -1.49, "H109": 0.65, "Ge112": 1.92, "Br113": -0.72, "N116": -1.4, "H117": 0.59}, "gap_eV": {"r²SCAN+rVV10": 2.86, "HSE06-D3(BJ)": 3.73}, "dipole_e_Å": 0.21}, {"state": "intermediate 1", "is": "a minimum", "energy_eV": -0.37, "lengths_Å": {"Ge112–N116": 1.91, "H117–O106": 1.95, "H109–Br113": 2.29, "N116–H117": 1.04, "O106–H109": 0.99, "Ge112–Br113": 4.03}, "stiff_vibrations_per_cm": [1399, 1528, 1586, 2317, 3191, 3296, 3503], "bonded_neighbours_Å": {"O106": "H109 0.99, Si82 1.62", "H109": "O106 0.99", "Ge112": "O98 1.73, N116 1.91, Br114 2.25, Br115 2.26", "Br113": "none", "N116": "H119 1.02, H117 1.04, H118 1.09, Ge112 1.91", "H117": "N116 1.04"}, "bader_charges_e": {"O106": -1.49, "H109": 0.65, "Ge112": 1.93, "Br113": -0.71, "N116": -1.39, "H117": 0.56}, "gap_eV": {"r²SCAN+rVV10": 2.98, "HSE06-D3(BJ)": 3.86}, "dipole_e_Å": 0.23}, {"state": "saddle 2", "is": "a saddle", "energy_eV": -0.02, "lengths_Å": {"Ge112–N116": 1.86, "H117–O106": 1.11, "H109–Br113": 1.76, "N116–H117": 1.42, "O106–H109": 1.15, "Ge112–Br113": 4.32}, "angles_deg": {"H117–N116–Ge112": 115, "Br113–Ge112–N116": 68, "N116–H117–O106": 172, "H109–O106–H117": 102, "O106–H109–Br113": 173, "Ge112–Br113–H109": 61}, "imaginary_wavenumber_per_cm": 331, "stiff_vibrations_per_cm": [1307, 1511, 1572, 1741, 3368, 3504], "bonded_neighbours_Å": {"O106": "H117 1.11, H109 1.15, Si82 1.65", "H109": "O106 1.15, Br113 1.76", "Ge112": "O98 1.74, N116 1.86, Br114 2.26, Br115 2.27", "Br113": "H109 1.76", "N116": "H118 1.02, H119 1.03, Ge112 1.86", "H117": "O106 1.11"}, "bader_charges_e": {"O106": -1.45, "H109": 0.54, "Ge112": 1.94, "Br113": -0.64, "N116": -1.39, "H117": 0.65}, "gap_eV": {"r²SCAN+rVV10": 3.19, "HSE06-D3(BJ)": 4.08}, "dipole_e_Å": -0.03}, {"state": "the path's end", "is": "a minimum", "energy_eV": -0.1, "lengths_Å": {"Ge112–N116": 1.83, "H117–O106": 1.0, "H109–Br113": 1.48, "N116–H117": 1.74, "O106–H109": 1.67, "Ge112–Br113": 4.86}, "stiff_vibrations_per_cm": [1567, 1980, 3050, 3410, 3535], "bonded_neighbours_Å": {"O106": "H117 1.00, Si82 1.62", "H109": "Br113 1.48", "Ge112": "O98 1.74, N116 1.83, Br114 2.27, Br115 2.28", "Br113": "H109 1.48", "N116": "H118 1.02, H119 1.02, Ge112 1.83", "H117": "O106 1.00"}, "bader_charges_e": {"O106": -1.49, "H109": 0.3, "Ge112": 1.94, "Br113": -0.33, "N116": -1.39, "H117": 0.69}, "gap_eV": {"r²SCAN+rVV10": 4.35, "HSE06-D3(BJ)": 5.29}, "dipole_e_Å": 0.18}, {"state": "the surface after the step", "is": "a minimum", "lengths_Å": {"Ge112–N116": 1.82, "H117–O106": 0.98, "N116–H117": 1.85}, "stiff_vibrations_per_cm": [1562, 3371, 3430, 3549], "bonded_neighbours_Å": {"O106": "H117 0.98, Si82 1.60", "Ge112": "O98 1.74, N116 1.82, Br114 2.29, Br115 2.29", "N116": "H118 1.02, H119 1.02, Ge112 1.82", "H117": "O106 0.98"}, "bader_charges_e": {"O106": -1.52, "Ge112": 1.95, "N116": -1.4, "H117": 0.69}, "gap_eV": {"r²SCAN+rVV10": 4.94, "HSE06-D3(BJ)": 5.93}, "band_edges_from_the_vacuum_eV": {"r²SCAN+rVV10": {"highest_filled": -7.59, "lowest_empty": -2.65}, "HSE06-D3(BJ)": {"highest_filled": -8.24, "lowest_empty": -2.31}}, "dipole_e_Å": 0.3}, {"state": "the leaving gas", "is": "a molecule of HBr", "lengths_Å": {"H109–Br113": 1.42}, "stiff_vibrations_per_cm": [2649], "bonded_neighbours_Å": {"H109": "Br113 1.42", "Br113": "H109 1.42"}, "bader_charges_e": {"H109": 0.13, "Br113": -0.13}, "homo_lumo_gap_eV": {"r²SCAN+rVV10": 6.78, "HSE06-D3(BJ)": 7.31}}]}, "structures": {"about": "Positions in Å of the reacting groups and the atoms that hold them, with the vacuum along +z. The slab is periodic in its plane, so two bonded atoms may be printed a cell apart. The minima and saddles are r²SCAN+rVV10's.", "the path's start": "Si82 3.46 2.73 12.79; O98 3.39 -1.41 13.74; O106 3.28 2.11 14.29; H109 4.09 1.97 14.79; Ge112 3.07 -1.73 15.44; Br113 4.42 -0.30 16.77; Br114 4.60 -3.60 15.67; Br115 1.22 -3.00 16.09; N116 1.75 -0.14 15.32; H117 2.22 0.70 14.94; H118 1.34 0.09 16.22; H119 0.99 -0.37 14.68", "saddle 1": "Si82 3.44 2.73 12.80; O98 3.40 -1.41 13.79; O106 3.24 2.09 14.28; H109 4.07 1.81 14.77; Ge112 2.89 -1.64 15.42; Br113 5.21 0.58 16.14; Br114 4.28 -2.78 16.79; Br115 0.93 -2.83 15.48; N116 2.16 0.12 15.85; H117 2.41 0.79 15.08; H118 2.63 0.49 16.68; H119 1.15 0.08 15.96", "saddle 2": "Si82 3.48 2.69 12.79; O98 3.37 -1.43 13.78; O106 3.43 2.10 14.33; H109 4.44 1.91 14.86; Ge112 2.64 -1.39 15.35; Br113 5.87 1.45 15.78; Br114 4.17 -1.80 16.96; Br115 0.94 -2.89 15.53; N116 2.01 0.36 15.48; H117 2.78 1.32 14.76; H118 1.98 0.66 16.45; H119 1.06 0.45 15.10", "the path's end": "Si82 3.48 2.68 12.83; O98 3.40 -1.42 13.76; O106 3.46 2.14 14.35; H109 4.96 1.95 15.06; Ge112 2.66 -1.43 15.34; Br113 6.30 1.78 15.66; Br114 4.30 -1.56 16.90; Br115 1.25 -3.22 15.52; N116 1.88 0.21 15.49; H117 2.85 1.43 14.70; H118 1.70 0.45 16.46; H119 1.00 0.30 14.97"}, "run_times": ["search for the lowest product with the learned potential PET-MAD and D3(BJ), 2 runs (117 to 119 atoms): 278 to 390 s each on 16 vCPUs (Intel Xeon).", "first guesses at the step's saddles with the learned potential PET-MAD and D3(BJ), 2 runs (117 to 119 atoms): 344 to 399 s each on 16 vCPUs (AMD EPYC, Intel Xeon).", "relaxations with a learned potential, and not DFT, 3 runs (115 to 119 atoms): 33 to 77 s each on one shared H100.", "checks of the proposed structures with the learned potential PET-MAD and D3(BJ), 3 runs (117 to 119 atoms): 27 to 269 s each on 8 vCPUs (AMD EPYC).", "search for the step's paths with the learned potential PET-MAD and D3(BJ) (119 atoms): 6,479 s on 16 vCPUs (Intel Xeon).", "searches for saddles and their ends with a learned potential, and not DFT, 3 runs (119 atoms): 30 to 336 s each on one shared H100.", "single points of a molecule or a capped cluster in HSE06-D3(BJ), ωB97M-V, r²SCAN+rVV10, in a triple-zeta basis, in PySCF, 4 runs (2 to 14 atoms): 7 to 121 s each on 8 vCPUs (Intel Xeon).", "CCSD(T) of a molecule or a capped cluster in a triple-zeta basis, with MP2 in a quadruple-zeta one, in PySCF, 2 runs (12 to 14 atoms): 814 to 1,194 s each on 16 vCPUs (AMD EPYC, Intel Xeon).", "CCSD(T) of a molecule or a capped cluster in a triple-zeta basis, with MP2 in a quadruple-zeta one, in PySCF, 2 runs (2 to 4 atoms): 7 to 8 s each on 8 vCPUs (Intel Xeon).", "single points of a molecule or a capped cluster in HSE06-D3(BJ), ωB97M-V, r²SCAN+rVV10, in a triple-zeta basis, in PySCF, 5 runs (16 atoms): 97 to 134 s each on 16 vCPUs (AMD EPYC, Intel Xeon).", "CCSD(T) of a molecule or a capped cluster in a triple-zeta basis, with MP2 in a quadruple-zeta one, in PySCF, in which at least one calculation stopped for want of memory, 5 runs (16 atoms): 60 to 68 s each on 16 vCPUs (AMD EPYC, Intel Xeon).", "CCSD(T) of a molecule or a capped cluster in a triple-zeta basis, with MP2 in a quadruple-zeta one, in PySCF, 5 runs (16 atoms): 1,438 to 1,818 s each on 32 vCPUs (AMD EPYC, Intel Xeon)."]}